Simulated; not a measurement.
{"step": "CH3OH* → CH3* + OH*", "covered_by": "CO*, 8 in the cell, or 7.1 a nm²", "face": "Mo(110)", "about": "Part of a network of reactions for the thermal atomic layer deposition of Mo on itself. The slab was cut from the crystal at rev-vdW-DF2's lattice (a = 3.149 Å), and is 6.7 Å thick, with its lowest 50% of atoms held. In rev-vdW-DF2's tests of this slab with Cl, CO and an adatom, a finer k-mesh than the energies' moved an energy of adsorption by up to 0.03 eV (1.5%), a wider cell (where the site was the same) by 0.02 eV (0.8%), and more held layers by 0.02 eV (0.9%), where the percentages are of those energies' mean size. ", "method": "Plane-wave PAW DFT in our DFT code. rev-vdW-DF2 made the structures and vibrations, from starts that learned potentials proposed, and r²SCAN+rVV10, optB88-vdW and RPBE are single points on those structures. optB88-vdW is close kin to rev-vdW-DF2, so their agreement shows little. RPBE has no dispersion, so it binds large fragments too weakly, to the slab and to each other. A star marks what is adsorbed. Energies are electronic, with no zero-point energy unless they say so. PET-MAD ran with D3 dispersion. The slab is Mo64, with its lowest 32 atoms held, in a cell of 1.12 nm² by 25 Å, with a dipole correction. Its k-mesh is 2×2 shifted for structures and 3×3 for energies, which are extrapolated from a Gaussian smearing of 0.2 eV. Each energy had a search for lower electronic states. rev-vdW-DF2's also tested for a magnet, and the other methods have spin only where it found one. In a bond or a structure the slab's atoms are marked (s) and the layer's (l), and z is from the slab's highest atom under the layer alone. Atoms count as bonded within 1.22 times the sum of their covalent radii plus 0.1 Å, and hollows of different stacking aren't told apart. Wavenumbers are with the slab held still, so by the reduced mass the stretch of a bond to one of its atoms is too low, by up to about half where that atom is much the lighter. The layer is held still too, so the stretch of a heavy atom's bond to one of its light atoms can be several times too low. The layer's copies are spectators, and whatever the equation names is added to them. Every structure has that same count, which stay whole on the slab but are arranged anew, and its energy is taken against the layer alone, as its own search arranged it, which needn't be the lowest way. What is added can squeeze the spectators into the rest of a small cell, which can cost more than on a wide face at this coverage. Only a metal atom that is added, bare or in a complex, may bond to spectators, and not if one of its ligands is their like. Any other bond to one counts as another species, and so as another step. Whether such a layer would form, or last at a process's temperature, isn't tested here. Each reactant and product is at its lowest found, in a cell of its own with the whole layer.", "the_layer_alone_in_rev-vdW-DF2": {"copies_by_their_bonds": {"C to 3 Mo": 8}}, "search": "The learned potential PET-MAD began 18 scans and 40 guesses with the bonds half made, tried tops in 112 further arrangements of the spectators, and refined the lowest. DFT tried 3 of its lowest paths, and a lower one may exist. Moves between sites, of the spectators too, are taken to be faster than the step.", "known_errors": ["Against 15 barriers of small molecules on Ru, Rh, Ir and NiAl, derived from measurements (three are those of functionals that match molecular beams, one of them RPBE), the mean absolute error was 0.41 eV (46% of the mean size) in rev-vdW-DF2, 0.50 (55%) in r²SCAN+rVV10, 0.35 (39%) in optB88-vdW and 0.16 (18%) in RPBE. On average rev-vdW-DF2 put the 7 from the gas 0.56 eV (77%) too low, the 5 splittings on the surface 0.29 eV (31%) too low and the 3 recombinations 0.28 eV (22%) too high. In rev-vdW-DF2, 29 differences between them of over 0.2 eV (0.87 on average) were 58% off, and 86% had the right sign. So rev-vdW-DF2 missed our pass mark (0.2 eV and 25%, with differences under 50% off and 85% right in sign). RPBE met it. Trends between faces are barely tested. No measured case had a halogen, a precursor or a large ligand, or was on Mo or a silicide.", "That check is of clean faces. Among spectators only two values were checked, water's binding among O on Ru and CO's barrier to burning among O on Rh (with 0.44 of a layer, against the measured 0.5), and the mean absolute error was 0.18 eV (20% of the mean size) in rev-vdW-DF2, 0.33 (37%) in r²SCAN+rVV10, 0.18 (21%) in optB88-vdW and 0.27 (30%) in RPBE. These are too few for a pass.", "A lower arrangement may exist. A fragment that is no step's reactant has seldom had such a start.", "Of 161 random states and tops on covered faces, a search twice as long from another seed found one lower by over 0.1 eV for 29 (18%), by 1.12 eV at most, and only a higher one for 25. It found one for 1 of the 2 that had none.", "In 14 random cases with no spin in the narrower cells, VASP's r²SCAN+rVV10 gave the saddles' heights over their two ends within 0.008 eV of this program's on average (1.0% of their mean size), and 0.04 eV at worst."], "outcome": "The top is a saddle that was converged on DFT's forces, with a negative curvature along its mode. DFT relaxations from its two sides gave the structures before and after it. Those could stop at 0.05 eV/Å, so either may be a shelf and no true minimum.", "top_above_the_reactants_eV": {"covered": {"rev-vdW-DF2": 1.25, "r²SCAN+rVV10": 1.19, "optB88-vdW": 1.22, "RPBE": 1.42, "range": "0.23 eV, 18% of their mean size (0.06 eV without RPBE)"}, "clean": {"rev-vdW-DF2": 1.03, "r²SCAN+rVV10": 1.15, "optB88-vdW": 1.02, "RPBE": 1.25}}, "top_above_the_free_molecule_eV": {"covered": {"rev-vdW-DF2": 0.08, "r²SCAN+rVV10": -0.09, "optB88-vdW": -0.08, "RPBE": 1.08, "range": "1.17 eV, 352% of their mean size (0.17 eV without RPBE)", "signs": "differ"}, "clean": {"rev-vdW-DF2": 0.19, "r²SCAN+rVV10": 0.19, "optB88-vdW": 0.15, "RPBE": 0.98}}, "top_above_the_products_eV": {"covered": {"rev-vdW-DF2": 2.6, "r²SCAN+rVV10": 2.72, "optB88-vdW": 2.63, "RPBE": 2.65, "range": "0.12 eV, 5% of their mean size (0.12 eV without RPBE)"}, "clean": {"rev-vdW-DF2": 2.99, "r²SCAN+rVV10": 3.33, "optB88-vdW": 2.93, "RPBE": 2.82}}, "reaction_energy_eV": {"covered": {"rev-vdW-DF2": -1.35, "r²SCAN+rVV10": -1.53, "optB88-vdW": -1.41, "RPBE": -1.22, "range": "0.31 eV, 23% of their mean size (0.18 eV without RPBE)", "signs": "agree"}, "clean": {"rev-vdW-DF2": -1.97, "r²SCAN+rVV10": -2.18, "optB88-vdW": -1.91, "RPBE": -1.57}}, "rise_of_the_top_from_the_clean_face_eV": {"rev-vdW-DF2": -0.11, "r²SCAN+rVV10": -0.27, "optB88-vdW": -0.23, "RPBE": 0.1, "range": "0.37 eV, 208% of their mean size (0.16 eV without RPBE)", "signs": "differ, but only by RPBE's"}, "rates": {"about": "By transition-state theory, at kT/h over the highest in free energy of the top and the two sides, with no tunnelling, diffusion or count of equivalent paths. Where two fragments meet, a constant is per site, and is to be multiplied by both coverages. The adsorbate's atoms vibrate harmonically on a rigid slab, with imaginary modes and those under 50 cm⁻¹ raised to that, which understates the entropy of what is loosely bound. They leave out the layer's own vibrations and the entropy of its arrangements.", "°C": [200, 300, 400], "forward": {"rev-vdW-DF2_zero_point_change_to_the_top_eV": -0.15, "rev-vdW-DF2_prefactor_over_the_top_at_300_°C_per_s": "2.6e+13", "log10_rate_constant_per_s": {"rev-vdW-DF2": [1.6, 3.8, 5.3], "r²SCAN+rVV10": [2.2, 4.3, 5.8], "optB88-vdW": [1.9, 4.0, 5.5], "RPBE": [-0.3, 2.2, 4.0], "range": [2.5, 2.1, 1.8], "range_without_RPBE": [0.6, 0.5, 0.5]}}, "backward": {"rev-vdW-DF2_zero_point_change_to_the_top_eV": 0.0, "rev-vdW-DF2_prefactor_over_the_top_at_300_°C_per_s": "1.4e+14", "log10_rate_constant_per_s": {"rev-vdW-DF2": [-13.7, -8.8, -5.3], "r²SCAN+rVV10": [-15.0, -9.8, -6.2], "optB88-vdW": [-14.0, -9.0, -5.5], "RPBE": [-14.2, -9.2, -5.6], "range": [1.3, 1.0, 0.9], "range_without_RPBE": [1.3, 1.0, 0.9]}}, "from_the_gas": {"about": "Of an ideal gas that is trapped at every collision, and then either leaves or takes this step, on 15 sites a nm². It assumes a free way to where the path begins, which may be a ready hole in the layer, so the real chance may be orders of magnitude lower.", "collisions_per_site_and_s_at_10_Pa": [14000.0, 13000.0, 12000.0], "log10_chance_per_collision_if_the_way_in_is_free": {"rev-vdW-DF2": [-3.6, -3.5, -3.3], "r²SCAN+rVV10": [-1.9, -2.0, -2.0], "optB88-vdW": [-2.0, -2.1, -2.1], "RPBE": [-14.3, -12.2, -10.8], "range": [12.4, 10.2, 8.8], "range_without_RPBE": [1.7, 1.5, 1.3]}}}, "in_rev-vdW-DF2": {"apart": {"CH3OH*": "O to 1 Mo", "CH3*": "C to 3 Mo", "OH*": "O to 3 Mo"}, "along_the_path": {"before": {"eV_against_the_top_on_the_structures_mesh": -1.14, "parting_C1–O5_Å": 1.48, "bonded": "O to 2 Mo"}, "top": {"eV_against_the_top_on_the_structures_mesh": 0.0, "parting_C1–O5_Å": 2.15, "bonded": "O to 2 Mo"}, "after": {"eV_against_the_top_on_the_structures_mesh": -2.55, "parting_C1–O5_Å": 2.9, "bonded": "C to 2 Mo; O to 3 Mo"}}, "at_the_top": {"bonds_to_the_slab_Å": {"O5–Mo(s)": [2.13, 2.19]}, "own_bonds_Å": {"C1–H2": 1.09, "C1–H3": 1.09, "C1–H4": 1.09, "O5–H6": 0.98}, "bader_charge_e": -0.26, "bader_charges_e": {"C1": -0.02, "H2": 0.11, "H3": 0.07, "H4": 0.09, "O5": -1.09, "H6": 0.59}, "work_function_eV": {"the_layer_alone": 6.35, "with_it": 5.69}, "moment_of_the_cell_μB": 0.31, "wavenumbers_cm-1": "440i 77 106 123 150 248 398 523 672 675 775 994 1357 1376 3010 3168 3201 3471", "to_the_nearest_spectators_Å": ["H6–O(l) 2.34", "H6–O(l) 2.39", "H2–O(l) 2.47"], "structure_Å": "C1 0.00 0.00 2.97; H2 -0.42 -1.00 3.08; H3 -0.65 0.81 2.63; H4 0.83 0.29 3.61; O5 1.49 -0.66 1.55; H6 2.26 -0.47 2.12; Mo(s) 0.74 0.50 -0.08; Mo(s) 1.69 -2.05 -0.12; O(l) 3.10 1.64 2.70; O(l) 4.54 -1.18 2.20; O(l) -2.25 -2.62 2.69"}}, "doubts": ["The barrier to getting through the layer from the gas has no estimate here, and may be what limits this step."], "run_times": ["a search for a fragment's layers with the learned potential PET-MAD (104 atoms): 2,762 s on 16 vCPUs (AMD EPYC).", "anneals by molecular dynamics, and relaxations with a learned potential, and not DFT (80 atoms): 121 s on one shared H100.", "relaxations with a learned potential, and not DFT (80 atoms): 1 s on one shared H100.", "rev-vdW-DF2 relaxation of a slab in our DFT code, 4 runs (80 atoms): 62 to 118 s each on 16 vCPUs (AMD EPYC).", "rev-vdW-DF2 single point on a slab in our DFT code, with a search for lower electronic states, 4 runs (80 to 86 atoms): 94 to 1,620 s each on 16 vCPUs (AMD EPYC, Intel Xeon).", "a search for a fragment's poses with the learned potential PET-MAD (70 atoms): 112 s on 16 vCPUs (AMD EPYC).", "a search for a step's saddles with the learned potential PET-MAD, 2 runs (70 to 86 atoms): 973 to 2,641 s each on 16 vCPUs (AMD EPYC, Intel Xeon).", "a search for a fragment's poses among spectators with the learned potential PET-MAD (86 atoms): 333 s on 16 vCPUs (AMD EPYC).", "rev-vdW-DF2 search for a saddle and its ends in our DFT code, with the learned potential PET-MAD choosing the steps (86 atoms): 2,255 s on 16 vCPUs (Intel Xeon).", "r²SCAN+rVV10 single point on a slab in our DFT code, with a search for lower electronic states, 2 runs (80 to 86 atoms): 185 to 1,005 s each on 16 vCPUs (AMD EPYC, Intel Xeon).", "optB88-vdW single point on a slab in our DFT code, with a search for lower electronic states, 2 runs (80 to 86 atoms): 283 to 817 s each on 16 vCPUs (Intel Xeon).", "RPBE single point on a slab in our DFT code, with a search for lower electronic states, 2 runs (80 to 86 atoms): 57 to 725 s each on 16 vCPUs (AMD EPYC, Intel Xeon).", "rev-vdW-DF2 force constants of an adsorbate by finite differences in our DFT code (86 atoms): 525 s on 16 vCPUs (AMD EPYC)."]}